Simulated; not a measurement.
{"material": "Si₀.₄₆₈₇₅Ge₀.₅₃₁₂₅/Si₀.₈₇₅Ge₀.₁₂₅ on Si(110)", "family": "junctions of silicon, germanium and tin", "design": {"substrate": "Si", "face": "110", "first": "Si0.46875Ge0.53125", "second": "Si0.875Ge0.125"}, "junction": "Si₀.₄₆₈₇₅Ge₀.₅₃₁₂₅/Si₀.₈₇₅Ge₀.₁₂₅ on Si(110)", "substrate": "Si", "face": "110", "method": "VASP. Each layer is strained to the substrate's lattice and relaxed in r²SCAN+rVV10. Its band edges are HSE06's, plus the shift that spin–orbit coupling gives the valence edge in r²SCAN. A superlattice of the two, relaxed in r²SCAN, lines them up. An alloy's conduction edge is the centre of its lowest unfolded valley. Its valence edge comes from the centre of its cell's three top levels, split again by the standard three-band formula, with its parents' calculated splitting under this strain and the cell's own strength of spin–orbit coupling.", "check_against_measurements": {"summary": "Against 19 measured junctions on (001), the barrier for holes missed by 0.10 eV on average, which passed narrowly. Most were measured by only one laboratory each, 17 have pure silicon as one side, and only three differ in tin, by up to 10%. The four barriers for electrons all join silicon to alloys with at most 35% germanium, so those in germanium-rich or tin alloys are unchecked, as are junctions of germanium with its tin alloys, the (110) face and the gaps.", "properties": {"barrier for holes": {"bar": "met", "least_change_taken_as_resolved": "0.2 eV"}, "barrier for electrons": {"bar": "missed, with only four measured junctions against the six needed, though those were 0.05 eV off on average", "least_change_taken_as_resolved": "0.2 eV"}}}, "limits": "The atoms are at rest and the interfaces abrupt. Each layer is taken as coherent and uniform, whether or not it could be grown so. This method's gaps are mostly too small, by up to about 0.3 eV in cubic III–V compounds, 0.5 in cubic II–VI ones and 0.9 in ZnO, so it can close a narrow gap that is really open. Against the centre of the top levels in cells of 256 atoms, in r²SCAN without spin–orbit coupling, an alloy's valence edge was mostly within 0.04 eV, but up to 0.12 too low in alloys of very unlike anions, whose highest, partly localised level lay up to 0.18 above it. The small cell also mixes the valleys, so the conduction edge can lie 0.3 eV above the cell's lowest level, and is then uncertain by about 0.1.", "definition": "A barrier is the step in energy that a carrier meets in passing from the first layer into the second, as the mean of the superlattice's two interfaces. For electrons it is the second layer's conduction edge less the first's, and for holes the first layer's valence edge less the second's.", "barriers_eV": {"HSE06": {"electrons": -0.082, "holes": 0.413}, "HSE06 with spin–orbit coupling": {"electrons": -0.082, "holes": 0.434}}, "alignment_as_calculated": "of type II, with electrons in the second layer and holes in the first, whose edges lie 0.58 eV apart, though its smaller barrier is near enough to zero for the method's error to change the type", "first_layer": {"material": "Si0.46875Ge0.53125", "cell": "one special quasirandom structure of 32 atoms", "unstrained_a_by_Vegards_law_A": 5.548, "mean_strain_in_plane_percent": -2.09, "strain_along_growth_axis_percent": 0.83, "mean_tensile_stress_in_plane_GPa": -4.1, "mean_bond_lengths_A": {"Ge–Ge": 2.414, "Si–Ge": 2.372, "Si–Si": 2.337}, "band_gap_eV": {"HSE06": 0.708, "HSE06 with spin–orbit coupling": 0.663}, "HSE06_valleys_above_conduction_edge_eV": {"Δ": [0.24, 0.24, 0.0], "X": [0.36, 0.35, 0.01], "L": [0.91, 0.91, 0.54, 0.56], "Γ": [1.74]}, "splitting_of_top_two_valence_bands_from_its_parents_under_this_strain_eV": 0.103, "small_cells_own_highest_level_above_the_valence_edge_eV": -0.004, "structure_before_relaxing": {"cell_A": [[7.682, 0.0, 0.0], [0.0, 10.864, 0.0], [0.0, 0.0, 7.946]], "symbols": ["Ge", "Ge", "Ge", "Ge", "Ge", "Si", "Si", "Si", "Si", "Si", "Si", "Ge", "Si", "Ge", "Si", "Si", "Ge", "Si", "Ge", "Ge", "Ge", "Ge", "Ge", "Si", "Si", "Ge", "Ge", "Ge", "Si", "Si", "Ge", "Si"], "positions_A": [[0.0, 0.0, 0.993], [0.0, 1.358, 2.98], [1.92, 2.716, 2.98], [1.92, 4.074, 0.993], [0.0, 0.0, 4.966], [0.0, 1.358, 6.953], [1.92, 2.716, 6.953], [1.92, 4.074, 4.966], [0.0, 5.432, 0.993], [0.0, 6.79, 2.98], [1.92, 8.148, 2.98], [1.92, 9.506, 0.993], [0.0, 5.432, 4.966], [0.0, 6.79, 6.953], [1.92, 8.148, 6.953], [1.92, 9.506, 4.966], [3.841, 0.0, 0.993], [3.841, 1.358, 2.98], [5.762, 2.716, 2.98], [5.762, 4.074, 0.993], [3.841, 0.0, 4.966], [3.841, 1.358, 6.953], [5.762, 2.716, 6.953], [5.762, 4.074, 4.966], [3.841, 5.432, 0.993], [3.841, 6.79, 2.98], [5.762, 8.148, 2.98], [5.762, 9.506, 0.993], [3.841, 5.432, 4.966], [3.841, 6.79, 6.953], [5.762, 8.148, 6.953], [5.762, 9.506, 4.966]]}, "structure_after_relaxing": {"cell_A": [[7.682, 0.0, 0.0], [0.0, 10.864, 0.0], [0.0, 0.0, 7.911]], "symbols": ["Ge", "Ge", "Ge", "Ge", "Ge", "Si", "Si", "Si", "Si", "Si", "Si", "Ge", "Si", "Ge", "Si", "Si", "Ge", "Si", "Ge", "Ge", "Ge", "Ge", "Ge", "Si", "Si", "Ge", "Ge", "Ge", "Si", "Si", "Ge", "Si"], "positions_A": [[0.014, 0.034, 0.953], [0.004, 1.35, 2.98], [1.948, 2.751, 2.997], [1.919, 4.082, 0.962], [0.012, -0.023, 4.978], [0.028, 1.374, 6.905], [1.894, 2.749, 6.892], [1.919, 4.084, 4.969], [0.012, 5.473, 1.013], [0.03, 6.753, 2.981], [1.894, 8.136, 2.995], [1.921, 9.439, 0.989], [0.01, 5.424, 4.921], [0.024, 6.757, 6.909], [1.947, 8.136, 6.894], [1.921, 9.443, 4.945], [3.828, 0.035, 1.015], [3.836, 1.355, 2.982], [5.732, 2.751, 2.997], [5.761, 4.117, 0.989], [3.83, -0.022, 4.917], [3.814, 1.373, 6.906], [5.791, 2.751, 6.892], [5.761, 4.115, 4.945], [3.828, 5.473, 0.959], [3.812, 6.751, 2.98], [5.791, 8.136, 2.996], [5.762, 9.491, 0.985], [3.83, 5.423, 4.976], [3.815, 6.758, 6.909], [5.731, 8.138, 6.892], [5.762, 9.49, 4.948]]}}, "second_layer": {"material": "Si0.875Ge0.125", "cell": "one special quasirandom structure of 32 atoms", "unstrained_a_by_Vegards_law_A": 5.459, "mean_strain_in_plane_percent": -0.49, "strain_along_growth_axis_percent": 0.13, "mean_tensile_stress_in_plane_GPa": -0.9, "mean_bond_lengths_A": {"Ge–Ge": 2.418, "Si–Ge": 2.382, "Si–Si": 2.349}, "band_gap_eV": {"HSE06": 1.039, "HSE06 with spin–orbit coupling": 1.016}, "HSE06_valleys_above_conduction_edge_eV": {"Δ": [0.03, 0.04, 0.0], "X": [0.12, 0.16, 0.07], "L": [1.03, 1.03, 0.96, 0.95], "Γ": [2.12]}, "splitting_of_top_two_valence_bands_from_its_parents_under_this_strain_eV": 0.034, "small_cells_own_highest_level_above_the_valence_edge_eV": -0.003, "structure_before_relaxing": {"cell_A": [[7.682, 0.0, 0.0], [0.0, 10.864, 0.0], [0.0, 0.0, 7.743]], "symbols": ["Si", "Si", "Si", "Si", "Si", "Si", "Si", "Ge", "Si", "Si", "Si", "Si", "Si", "Ge", "Si", "Ge", "Si", "Si", "Si", "Si", "Si", "Si", "Si", "Si", "Si", "Si", "Si", "Si", "Si", "Si", "Ge", "Si"], "positions_A": [[0.0, 0.0, 0.968], [0.0, 1.358, 2.904], [1.92, 2.716, 2.904], [1.92, 4.074, 0.968], [0.0, 0.0, 4.84], [0.0, 1.358, 6.775], [1.92, 2.716, 6.775], [1.92, 4.074, 4.84], [0.0, 5.432, 0.968], [0.0, 6.79, 2.904], [1.92, 8.148, 2.904], [1.92, 9.506, 0.968], [0.0, 5.432, 4.84], [0.0, 6.79, 6.775], [1.92, 8.148, 6.775], [1.92, 9.506, 4.84], [3.841, 0.0, 0.968], [3.841, 1.358, 2.904], [5.762, 2.716, 2.904], [5.762, 4.074, 0.968], [3.841, 0.0, 4.84], [3.841, 1.358, 6.775], [5.762, 2.716, 6.775], [5.762, 4.074, 4.84], [3.841, 5.432, 0.968], [3.841, 6.79, 2.904], [5.762, 8.148, 2.904], [5.762, 9.506, 0.968], [3.841, 5.432, 4.84], [3.841, 6.79, 6.775], [5.762, 8.148, 6.775], [5.762, 9.506, 4.84]]}, "structure_after_relaxing": {"cell_A": [[7.682, 0.0, 0.0], [0.0, 10.864, 0.0], [0.0, 0.0, 7.73]], "symbols": ["Si", "Si", "Si", "Si", "Si", "Si", "Si", "Ge", "Si", "Si", "Si", "Si", "Si", "Ge", "Si", "Ge", "Si", "Si", "Si", "Si", "Si", "Si", "Si", "Si", "Si", "Si", "Si", "Si", "Si", "Si", "Ge", "Si"], "positions_A": [[0.0, 0.001, 0.97], [-0.003, 1.361, 2.892], [1.924, 2.693, 2.875], [1.924, 4.06, 0.973], [-0.019, 0.027, 4.828], [-0.007, 1.356, 6.771], [1.92, 2.698, 6.787], [1.923, 4.06, 4.824], [-0.001, 5.403, 0.994], [-0.006, 6.788, 2.892], [1.921, 8.13, 2.875], [1.925, 9.507, 0.97], [-0.02, 5.429, 4.804], [0.017, 6.766, 6.771], [1.944, 8.149, 6.787], [1.924, 9.507, 4.828], [3.842, 0.007, 0.973], [3.845, 1.361, 2.892], [5.758, 2.719, 2.895], [5.757, 4.066, 0.97], [3.861, 0.032, 4.824], [3.848, 1.357, 6.771], [5.762, 2.724, 6.768], [5.757, 4.069, 4.828], [3.841, 5.424, 0.97], [3.847, 6.788, 2.892], [5.761, 8.156, 2.895], [5.759, 9.528, 0.994], [3.86, 5.449, 4.828], [3.825, 6.769, 6.771], [5.736, 8.178, 6.767], [5.759, 9.531, 4.804]]}}, "superlattice_before_relaxing": {"cell_A": [[7.682, 0.0, 0.0], [0.0, 10.864, 0.0], [0.0, 0.0, 31.282]], "symbols": ["Ge", "Ge", "Ge", "Ge", "Ge", "Si", "Si", "Si", "Si", "Si", "Si", "Ge", "Si", "Ge", "Si", "Si", "Ge", "Si", "Ge", "Ge", "Ge", "Ge", "Ge", "Si", "Si", "Ge", "Ge", "Ge", "Si", "Si", "Ge", "Si", "Ge", "Ge", "Ge", "Ge", "Ge", "Si", "Si", "Si", "Si", "Si", "Si", "Ge", "Si", "Ge", "Si", "Si", "Ge", "Si", "Ge", "Ge", "Ge", "Ge", "Ge", "Si", "Si", "Ge", "Ge", "Ge", "Si", "Si", "Ge", "Si", "Si", "Si", "Si", "Si", "Si", "Si", "Si", "Ge", "Si", "Si", "Si", "Si", "Si", "Ge", "Si", "Ge", "Si", "Si", "Si", "Si", "Si", "Si", "Si", "Si", "Si", "Si", "Si", "Si", "Si", "Si", "Ge", "Si", "Si", "Si", "Si", "Si", "Si", "Si", "Si", "Ge", "Si", "Si", "Si", "Si", "Si", "Ge", "Si", "Ge", "Si", "Si", "Si", "Si", "Si", "Si", "Si", "Si", "Si", "Si", "Si", "Si", "Si", "Si", "Ge", "Si"], "positions_A": [[0.014, 0.034, 0.953], [0.004, 1.35, 2.98], [1.948, 2.751, 2.997], [1.919, 4.082, 0.962], [0.012, 10.841, 4.978], [0.028, 1.374, 6.905], [1.894, 2.749, 6.892], [1.919, 4.084, 4.969], [0.012, 5.473, 1.013], [0.03, 6.753, 2.981], [1.894, 8.136, 2.995], [1.921, 9.439, 0.989], [0.01, 5.424, 4.921], [0.024, 6.757, 6.909], [1.947, 8.136, 6.894], [1.921, 9.443, 4.945], [3.828, 0.035, 1.015], [3.836, 1.355, 2.982], [5.732, 2.751, 2.997], [5.761, 4.117, 0.989], [3.83, 10.842, 4.917], [3.814, 1.373, 6.906], [5.791, 2.751, 6.892], [5.761, 4.115, 4.945], [3.828, 5.473, 0.959], [3.812, 6.751, 2.98], [5.791, 8.136, 2.996], [5.762, 9.491, 0.985], [3.83, 5.423, 4.976], [3.815, 6.758, 6.909], [5.731, 8.138, 6.892], [5.762, 9.49, 4.948], [0.014, 0.034, 8.864], [0.004, 1.35, 10.891], [1.948, 2.751, 10.908], [1.919, 4.082, 8.873], [0.012, 10.841, 12.889], [0.028, 1.374, 14.816], [1.894, 2.749, 14.803], [1.919, 4.084, 12.88], [0.012, 5.473, 8.924], [0.03, 6.753, 10.892], [1.894, 8.136, 10.906], [1.921, 9.439, 8.9], [0.01, 5.424, 12.832], [0.024, 6.757, 14.82], [1.947, 8.136, 14.804], [1.921, 9.443, 12.855], [3.828, 0.035, 8.926], [3.836, 1.355, 10.893], [5.732, 2.751, 10.908], [5.761, 4.117, 8.9], [3.83, 10.842, 12.828], [3.814, 1.373, 14.817], [5.791, 2.751, 14.803], [5.761, 4.115, 12.856], [3.828, 5.473, 8.87], [3.812, 6.751, 10.891], [5.791, 8.136, 10.907], [5.762, 9.491, 8.896], [3.83, 5.423, 12.887], [3.815, 6.758, 14.82], [5.731, 8.138, 14.803], [5.762, 9.49, 12.858], [0.0, 0.001, 16.791], [7.679, 1.361, 18.713], [1.924, 2.693, 18.697], [1.924, 4.06, 16.795], [7.663, 0.027, 20.65], [7.675, 1.356, 22.592], [1.92, 2.698, 22.609], [1.923, 4.06, 20.646], [7.681, 5.403, 16.816], [7.676, 6.788, 18.714], [1.921, 8.13, 18.697], [1.925, 9.507, 16.792], [7.662, 5.429, 20.626], [0.017, 6.766, 22.593], [1.944, 8.149, 22.609], [1.924, 9.507, 20.649], [3.842, 0.007, 16.795], [3.845, 1.361, 18.713], [5.758, 2.719, 18.717], [5.757, 4.066, 16.791], [3.861, 0.032, 20.646], [3.848, 1.357, 22.592], [5.762, 2.724, 22.589], [5.757, 4.069, 20.65], [3.841, 5.424, 16.792], [3.847, 6.788, 18.714], [5.761, 8.156, 18.717], [5.759, 9.528, 16.815], [3.86, 5.449, 20.649], [3.825, 6.769, 22.592], [5.736, 8.178, 22.589], [5.759, 9.531, 20.625], [0.0, 0.001, 24.521], [7.679, 1.361, 26.444], [1.924, 2.693, 26.427], [1.924, 4.06, 24.525], [7.663, 0.027, 28.38], [7.675, 1.356, 30.322], [1.92, 2.698, 30.339], [1.923, 4.06, 28.376], [7.681, 5.403, 24.546], [7.676, 6.788, 26.444], [1.921, 8.13, 26.427], [1.925, 9.507, 24.522], [7.662, 5.429, 28.356], [0.017, 6.766, 30.323], [1.944, 8.149, 30.339], [1.924, 9.507, 28.379], [3.842, 0.007, 24.525], [3.845, 1.361, 26.444], [5.758, 2.719, 26.447], [5.757, 4.066, 24.521], [3.861, 0.032, 28.376], [3.848, 1.357, 30.322], [5.762, 2.724, 30.319], [5.757, 4.069, 28.38], [3.841, 5.424, 24.522], [3.847, 6.788, 26.444], [5.761, 8.156, 26.447], [5.759, 9.528, 24.546], [3.86, 5.449, 28.379], [3.825, 6.769, 30.322], [5.736, 8.178, 30.319], [5.759, 9.531, 28.355]]}, "superlattice_after_relaxing": {"cell_A": [[7.682, 0.0, 0.0], [0.0, 10.864, 0.0], [0.0, 0.0, 31.282]], "symbols": ["Ge", "Ge", "Ge", "Ge", "Ge", "Si", "Si", "Si", "Si", "Si", "Si", "Ge", "Si", "Ge", "Si", "Si", "Ge", "Si", "Ge", "Ge", "Ge", "Ge", "Ge", "Si", "Si", "Ge", "Ge", "Ge", "Si", "Si", "Ge", "Si", "Ge", "Ge", "Ge", "Ge", "Ge", "Si", "Si", "Si", "Si", "Si", "Si", "Ge", "Si", "Ge", "Si", "Si", "Ge", "Si", "Ge", "Ge", "Ge", "Ge", "Ge", "Si", "Si", "Ge", "Ge", "Ge", "Si", "Si", "Ge", "Si", "Si", "Si", "Si", "Si", "Si", "Si", "Si", "Ge", "Si", "Si", "Si", "Si", "Si", "Ge", "Si", "Ge", "Si", "Si", "Si", "Si", "Si", "Si", "Si", "Si", "Si", "Si", "Si", "Si", "Si", "Si", "Ge", "Si", "Si", "Si", "Si", "Si", "Si", "Si", "Si", "Ge", "Si", "Si", "Si", "Si", "Si", "Ge", "Si", "Ge", "Si", "Si", "Si", "Si", "Si", "Si", "Si", "Si", "Si", "Si", "Si", "Si", "Si", "Si", "Ge", "Si"], "positions_A": [[0.008, 0.038, 0.959], [0.005, 1.351, 2.992], [1.95, 2.753, 3.018], [1.924, 4.07, 0.974], [0.013, 10.836, 4.99], [0.029, 1.369, 6.919], [1.894, 2.744, 6.908], [1.919, 4.083, 4.989], [0.006, 5.453, 1.028], [0.031, 6.743, 2.991], [1.895, 8.134, 3.011], [1.926, 9.453, 1.015], [0.011, 5.423, 4.936], [0.025, 6.755, 6.923], [1.948, 8.133, 6.911], [1.921, 9.435, 4.962], [3.833, 0.061, 0.998], [3.834, 1.353, 2.987], [5.73, 2.748, 3.005], [5.757, 4.086, 0.972], [3.829, 10.835, 4.921], [3.813, 1.368, 6.913], [5.792, 2.748, 6.902], [5.762, 4.115, 4.954], [3.835, 5.464, 0.969], [3.81, 6.743, 2.993], [5.79, 8.129, 3.012], [5.756, 9.498, 1.011], [3.829, 5.421, 4.992], [3.815, 6.754, 6.925], [5.73, 8.136, 6.909], [5.762, 9.484, 4.962], [0.015, 0.033, 8.884], [0.004, 1.35, 10.916], [1.949, 2.752, 10.931], [1.92, 4.077, 8.89], [0.014, 10.841, 12.917], [0.028, 1.351, 14.868], [1.894, 2.745, 14.844], [1.92, 4.076, 12.909], [0.012, 5.469, 8.934], [0.031, 6.745, 10.901], [1.893, 8.131, 10.919], [1.921, 9.436, 8.916], [0.012, 5.421, 12.843], [0.026, 6.76, 14.824], [1.947, 8.155, 14.828], [1.922, 9.438, 12.865], [3.828, 0.034, 8.94], [3.836, 1.354, 10.909], [5.731, 2.751, 10.931], [5.761, 4.112, 8.915], [3.83, 10.841, 12.844], [3.813, 1.35, 14.854], [5.791, 2.744, 14.842], [5.761, 4.11, 12.886], [3.828, 5.469, 8.884], [3.811, 6.745, 10.907], [5.793, 8.131, 10.928], [5.762, 9.488, 8.916], [3.829, 5.424, 12.909], [3.815, 6.76, 14.842], [5.732, 8.154, 14.841], [5.762, 9.486, 12.879], [0.007, -0.002, 16.786], [7.677, 1.361, 18.703], [1.923, 2.692, 18.675], [1.919, 4.071, 16.782], [7.662, 0.032, 20.638], [7.675, 1.36, 22.578], [1.92, 2.702, 22.592], [1.924, 4.061, 20.625], [7.686, 5.422, 16.802], [7.676, 6.796, 18.703], [1.92, 8.131, 18.681], [1.921, 9.494, 16.767], [7.661, 5.429, 20.61], [0.019, 6.767, 22.579], [1.945, 8.152, 22.592], [1.925, 9.515, 20.631], [3.837, -0.017, 16.809], [3.846, 1.362, 18.705], [5.759, 2.723, 18.707], [5.761, 4.096, 16.806], [3.862, 0.039, 20.639], [3.848, 1.362, 22.583], [5.762, 2.728, 22.579], [5.757, 4.069, 20.64], [3.835, 5.432, 16.782], [3.848, 6.795, 18.701], [5.762, 8.162, 18.702], [5.763, 9.523, 16.791], [3.861, 5.451, 20.633], [3.824, 6.77, 22.577], [5.735, 8.18, 22.571], [5.758, 9.536, 20.61], [0.001, 0.003, 24.501], [7.679, 1.361, 26.42], [1.923, 2.694, 26.405], [1.924, 4.064, 24.507], [7.662, 0.027, 28.353], [7.675, 1.38, 30.27], [1.92, 2.7, 30.297], [1.923, 4.069, 28.347], [7.681, 5.408, 24.537], [7.676, 6.794, 26.436], [1.921, 8.136, 26.416], [1.925, 9.509, 24.507], [7.66, 5.43, 28.346], [0.016, 6.764, 30.32], [1.945, 8.131, 30.316], [1.924, 9.513, 28.372], [3.842, 0.008, 24.511], [3.844, 1.362, 26.427], [5.758, 2.719, 26.426], [5.757, 4.071, 24.507], [3.862, 0.034, 28.359], [3.849, 1.379, 30.285], [5.763, 2.732, 30.281], [5.757, 4.074, 28.35], [3.841, 5.428, 24.508], [3.847, 6.795, 26.429], [5.761, 8.161, 26.428], [5.759, 9.531, 24.527], [3.861, 5.449, 28.358], [3.824, 6.766, 30.301], [5.733, 8.164, 30.281], [5.758, 9.535, 28.334]]}, "run_times": ["r²SCAN+rVV10 relaxation of a strained layer in VASP, 2 runs (32 atoms): 736 to 1,202 s each on 16 vCPUs (Intel Xeon).", "r²SCAN and HSE06 levels of a strained layer in VASP, 2 runs (32 atoms): 685 to 2,707 s each on 16 vCPUs (AMD EPYC).", "r²SCAN levels of a strained layer, without and with spin–orbit coupling, in VASP, 2 runs (32 atoms): 274 to 528 s each on 16 vCPUs (Intel Xeon).", "r²SCAN relaxation of the superlattice in VASP (128 atoms): 1,548 s on 60 vCPUs (Intel Xeon)."]}